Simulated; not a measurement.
{"material": "amorphous Ga₉Se₈₂S₉", "nominal_atomic_percent": {"Ga": 9.0, "S": 9.0, "Se": 82.0}, "how_its_cells_were_made": "A learned potential (a NEP) cooled 6 melts of about 100 atoms (starting temperature 1200 K) at 0.7 K/ps, under 0.3 GPa, and another, PET-MAD, annealed them. VASP, in r²SCAN+rVV10 without spin, then relaxed each glass's atoms and volume at 0 K. The melts were cooled under a load, which was chosen to bring six trial glasses near their measured densities. So fast a quench leaves more disorder than a real glass has, and the composition may really crystallise or unmix.", "cell": "Number 1 of 6. One cell's values scatter about the glass's.", "atoms_in_the_cell": {"Ga": 8, "S": 9, "Se": 80}, "structure": {"method": "A learned potential's quench, last relaxed in r²SCAN+rVV10 by our DFT code.", "cubic_cell_side_angstrom": 14.209, "positions_angstrom": {"Ga": [[8.95, 11.91, 11.7], [9.92, 6.97, 10.32], [7.24, 8.96, 10.54], [12.28, 10.05, 11.33], [1.21, 5.02, 13.81], [10.05, 10.31, 8.33], [11.26, 13.26, 9.9], [12.81, 6.55, 12.2]], "S": [[13.05, 0.66, 1.09], [8.37, 1.29, 7.51], [3.08, 7.84, 6.54], [11.8, 4.62, 11.59], [7.56, 9.85, 3.92], [8.24, 5.79, 11.33], [4.83, 8.54, 0.19], [6.5, 6.89, 11.21], [12.28, 10.08, 9.01]], "Se": [[0.91, 10.47, 6.44], [12.81, 12.2, 8.38], [7.06, 2.23, 1.98], [11.35, 5.25, 9.52], [13.94, 4.89, 7.45], [11.18, 2.11, 6.56], [5.57, 13.49, 3.46], [10.21, 12.81, 1.16], [7.94, 9.98, 12.52], [1.04, 9.47, 4.33], [14.1, 1.35, 2.85], [2.6, 11.73, 13.52], [10.05, 9.43, 1.35], [2.12, 4.06, 1.6], [3.41, 13.19, 7.7], [5.5, 6.77, 1.33], [9.71, 7.14, 0.85], [2.68, 8.07, 14.09], [11.6, 1.38, 10.09], [2.71, 2.86, 9.05], [3.03, 10.65, 11.24], [12.5, 7.44, 5.14], [9.43, 2.0, 10.78], [8.5, 3.01, 8.84], [1.65, 5.9, 3.0], [11.05, 1.67, 0.84], [13.32, 0.88, 6.52], [3.85, 0.76, 12.62], [8.77, 8.3, 8.66], [11.98, 5.43, 6.29], [5.84, 10.29, 9.11], [4.42, 2.67, 13.86], [2.92, 6.27, 12.61], [5.74, 3.88, 3.07], [2.27, 10.8, 2.88], [0.73, 3.16, 12.34], [0.93, 3.64, 5.85], [1.12, 11.79, 10.08], [4.97, 3.05, 9.77], [0.33, 9.28, 11.79], [13.22, 13.97, 4.52], [3.08, 9.96, 7.27], [13.7, 10.22, 0.72], [2.08, 13.84, 9.57], [7.0, 7.8, 4.5], [8.97, 0.15, 4.36], [11.46, 12.16, 12.12], [11.77, 4.83, 2.79], [0.1, 7.37, 10.45], [8.09, 3.34, 0.27], [0.55, 12.02, 1.79], [5.78, 5.98, 7.99], [13.73, 6.6, 0.16], [4.83, 11.79, 5.07], [10.61, 10.68, 6.05], [9.06, 12.35, 9.26], [4.89, 7.37, 3.53], [9.64, 5.9, 2.83], [7.01, 11.19, 5.61], [10.97, 8.2, 12.13], [8.12, 13.93, 12.72], [7.89, 12.88, 0.6], [2.59, 5.06, 4.95], [3.53, 6.56, 8.26], [1.98, 13.73, 5.92], [11.89, 3.88, 0.67], [10.05, 12.49, 3.47], [1.56, 4.31, 10.47], [7.17, 4.43, 4.87], [2.97, 1.42, 4.86], [12.13, 9.55, 2.41], [6.25, 3.62, 12.86], [5.0, 11.79, 10.67], [3.58, 0.31, 2.88], [4.46, 12.99, 13.86], [5.7, 0.82, 9.88], [10.49, 1.99, 4.37], [10.42, 8.53, 5.06], [6.24, 0.45, 7.65], [5.92, 3.93, 6.8]]}}, "density": {"method": "The volume that VASP's r²SCAN+rVV10 gave after the learned potential's quench.", "known_error": "It was about 4% under the measured density in 32 chalcogenide glasses and films.", "g_per_cm3": 4.15}, "thermal_conductivity": {"method": "Calculated by the harmonic theory of Allen and Feldman, in r²SCAN+rVV10 without spin, by our plane-wave PAW DFT code. That relaxed the cell's atoms again at its volume, to 0.003 eV/Å, and found its force constants by perturbation theory, at 420 eV and Γ. They were interpolated to 4×4×4 wavevectors. The long-ranged forces of the Born charges are left out in this cell, where the filled and empty levels at that k-point, which may be a defect's, lie within 0.5 eV, and the levels there are smeared by 0.05 eV. A mode's diffusivity sums its couplings to the others by the heat flux, and we gave that sum's delta function a Gaussian's standard deviation of 0.38 meV, which is four spacings of the lower half of the modes. The modes have Bose–Einstein statistics, and the structure is frozen at every temperature. Anharmonicity, the long free paths of sound waves, any electrons' heat and a film's interfaces are left out.", "known_error": "It usually reads low, and it failed its check on changes. For about 35 chalcogenide glasses and films at room temperature, it gave a median of about 0.75 of the measured value, and 0.6 to 1.15 for eight in ten. Most bulk selenides read about 0.7, as did Ge₂Sb₂Te₅, the best-measured film, while one laboratory's films and two Te-rich glasses mostly read high. It followed the changes among bulk Ge–Ga–Se glasses, but among like tellurides it did worse than assuming none. Other temperatures are unchecked, and many such glasses soften or crystallise below 600 K.", "cautions": ["Some of these results are doubtful; see the notes after them."], "at_300_k_w_per_m_k": 0.142, "along_x_y_and_z_at_300_k_w_per_m_k": [0.134, 0.146, 0.146], "by_temperature_w_per_m_k": {"100 K": 0.131, "150 K": 0.137, "200 K": 0.14, "250 K": 0.141, "300 K": 0.142, "400 K": 0.143, "500 K": 0.143, "600 K": 0.143}, "notes_on_the_results": {"cautions": ["In this cell, some interpolated modes away from Γ are imaginary, and are left out."]}}, "run_times": ["r²SCAN+rVV10 relaxation, perturbation theory and Allen–Feldman sums in our DFT code (97 atoms): 3,329 s on 16 vCPUs (AMD EPYC)."]}